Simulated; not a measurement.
{"material": "amorphous SiO₂/largely crystalline HfO₂ with an oxide layer of 75% Ba and 25% Ag", "family": "dipole layers between amorphous silica and largely crystalline hafnia", "design": {"dopant": "Ba", "codopant": "Ag", "share": 25}, "added_cations_1e14_per_cm2": {"Ag": 1.81, "Ba": 5.44}, "method": "Learned potentials made this structure. NEP89 quenched the two films, and PET-MAD relaxed them, and then, with every mass set to 25 u, melted the middle of the stack at 5000 K, held it at 3200 K for 4.5 ps, cooled it to 1400 K in 9 ps and then to 100 K, and relaxed it. r²SCAN at 500 eV (PAW, Γ point, dipole correction) then relaxed it for up to 12 steps, towards 0.12 eV/Å. Atoms tagged 0 stayed where the potentials put them, and those tagged 2 moved as one body. The undoped stacks' and crystalline oxides' values were calculated beforehand in the DFT code, with the same PAW files. A threshold shift is the vacuum step of a blank, which is the same stack with a layer of HfO₂, less this stack's.", "check_against_measurements": "This method missed its check: for six elements, differences between mean shifts were 0.32 V off, where 0.25 was allowed and predicting no change gives 0.44. That supports a large change's direction, and not its size. The other quantities are unchecked. No measured shift was compared for Ag. No measured shift was compared for Ba.", "limits": "There is no silicon channel, gate metal or fixed charge, and the layer was put at the interface by hand. The potentials have no explicit long-range electrostatics. PET-MAD's energies favour large dipoles more than r²SCAN's do, so it probably exaggerates differences between layers. The slab's free faces can set its gap. The melt's height is fixed by an assumed volume for each oxide, which the added thickness mostly repeats.", "note": "This is one small glass. Its step scatters from glass to glass by 0.6 to 1.2 V, depending on the layer, so only the mean of many is a prediction. A state's shares are as the DFT code divides it among the atoms, and another division would give other shares.", "zero_of_the_shifts": "The blank only adds HfO₂ to HfO₂, which should shift nothing, yet its vacuum step lies 0.26 ± 0.05 V from that of the stack with no layer, for an unknown cause. So the zero of these shifts is unsure by about that much, and those from the blank were mostly more negative than the measured ones.", "threshold_shift_of_all_cells_V": {"mean": -1.365, "standard_error": 0.095, "cells": 126, "mean_from_the_stack_with_no_layer": -1.102}, "r2SCAN": {"vacuum_step_hafnia_less_silica_eV": 0.217, "slab_gap_eV": 3.099, "highest_filled_state_shares": {"O": 0.9, "Si": 0.0, "Hf": 0.02, "Ba": 0.01, "Ag": 0.06}, "lowest_empty_state_shares": {"O": 0.45, "Si": 0.04, "Hf": 0.03, "Ba": 0.19, "Ag": 0.28}, "threshold_shift_V": -2.078, "largest_force_left_eV_per_angstrom": 0.07, "dopants": {"Ag": {"effective_coordination_number": 2.02, "oxygen_bond_angstrom": 2.167, "share_of_its_oxygens_on_Si": 0.25, "share_of_its_oxygens_on_Hf": 0.75}, "Ba": {"effective_coordination_number": 5.49, "oxygen_bond_angstrom": 2.697, "share_of_its_oxygens_on_Si": 0.33, "share_of_its_oxygens_on_Hf": 0.79}}, "Si_O_Si_bridges": 45, "oxygens_on_one_Si": 6, "O_O_bonds": 0}, "structure_from_the_learned_potentials": {"cell_angstrom": [10.5, 10.5, 29.0], "elements": "O O O O Si O Si O O O O O Si O O Si Si Si O Si Si O O O Si O Si O O Si O O O Si O O O O O Si Si O O Si O O O O O Si Si O O O O O O Si Si O Si O O O Si Si O O Si O O Si O Hf Hf O O O O O O O O O O O O Hf O O Hf Hf O O O Hf Hf O O Hf O Hf Hf O Hf Hf Hf Hf O O Hf O Hf O O O O O O O O O O Hf O O O O Hf Hf Hf Hf O O O O Hf O Hf O O Hf O O Ba O Ba Ag O O O O Ba Ba Ba O O Ba Ag", "tags": "010011110010000101000110111100010010000011101100100010111111000110101101212112222211122112221222111211121121112222121111211121222112122222212111111111111111111", "positions_angstrom": [[7.958, 3.794, 7.474], [6.069, 8.479, 9.888], [5.118, 6.359, 5.174], [9.864, 5.05, 5.923], [2.855, 9.789, 9.316], [1.029, 3.012, 9.872], [3.657, 3.266, 12.612], [6.148, 10.138, 11.884], [9.252, 0.925, 7.625], [0.346, 1.408, 5.492], [4.886, 3.962, 11.792], [6.62, 9.999, 7.488], [1.799, 3.466, 8.436], [5.679, 4.941, 7.263], [5.818, 0.955, 5.315], [1.26, 8.286, 11.353], [1.825, 1.175, 6.17], [5.903, 8.552, 11.506], [1.164, 7.209, 6.381], [4.845, 2.131, 5.866], [5.746, 4.946, 5.63], [6.339, 3.657, 9.546], [6.865, 2.23, 11.69], [1.703, 10.051, 6.176], [2.478, 2.215, 10.212], [4.513, 8.089, 12.139], [7.999, 6.351, 11.626], [7.327, 4.856, 11.659], [5.318, 7.782, 7.504], [0.31, 5.913, 6.955], [3.46, 8.271, 5.829], [3.144, 2.048, 11.647], [8.858, 8.914, 8.654], [5.643, 9.071, 8.437], [2.528, 9.041, 10.707], [2.117, 8.838, 8.254], [7.311, 4.863, 5.165], [4.976, 3.59, 5.114], [1.847, 2.175, 7.458], [2.095, 8.552, 6.656], [9.483, 7.506, 9.246], [0.258, 9.285, 12.199], [7.614, 0.534, 9.785], [9.296, 1.217, 5.996], [9.283, 6.262, 12.555], [3.257, 3.307, 9.21], [4.357, 10.012, 8.755], [9.771, 6.56, 7.98], [8.354, 6.73, 10.093], [6.4, 3.652, 7.947], [5.002, 7.804, 5.904], [8.697, 2.614, 5.42], [1.944, 7.384, 12.527], [8.28, 0.032, 5.446], [10.121, 0.251, 10.107], [8.596, 0.32, 12.246], [3.932, 6.273, 13.962], [8.954, 0.036, 8.961], [7.276, 0.698, 11.369], [3.318, 8.783, 14.448], [6.719, 10.214, 5.851], [3.318, 1.574, 5.592], [5.481, 2.404, 7.376], [0.465, 1.391, 12.516], [10.159, 0.253, 11.749], [8.514, 4.124, 5.978], [2.314, 0.761, 9.574], [6.064, 8.851, 5.226], [6.326, 3.686, 11.146], [7.018, 7.556, 12.168], [1.253, 4.799, 7.687], [3.428, 7.659, 13.303], [6.258, 2.421, 22.063], [9.404, 9.452, 19.69], [7.722, 2.418, 23.455], [0.918, 5.24, 14.988], [5.428, 4.254, 20.055], [1.004, 5.921, 22.066], [1.005, 9.425, 22.062], [1.007, 2.424, 22.072], [8.98, 9.434, 21.865], [3.769, 7.675, 23.821], [7.64, 8.211, 19.099], [0.202, 2.473, 18.053], [5.363, 6.156, 18.131], [6.575, 4.166, 23.885], [3.732, 9.435, 21.866], [2.166, 1.734, 17.94], [5.271, 0.457, 20.098], [3.767, 4.173, 23.832], [5.145, 7.669, 22.356], [7.727, 5.918, 23.454], [9.99, 8.899, 17.81], [1.33, 7.674, 23.874], [8.983, 2.422, 21.873], [5.139, 0.671, 22.355], [3.109, 4.681, 14.991], [7.69, 2.854, 19.083], [5.191, 7.764, 20.307], [10.389, 0.674, 22.357], [2.149, 3.424, 16.466], [8.942, 7.027, 17.941], [3.614, 9.139, 19.775], [6.58, 7.669, 23.881], [6.372, 6.092, 19.788], [6.417, 9.753, 18.292], [7.727, 9.423, 23.451], [5.765, 2.233, 19.275], [10.312, 0.702, 20.26], [2.413, 0.106, 19.04], [2.477, 5.921, 23.451], [6.254, 9.42, 22.066], [2.476, 2.422, 23.46], [9.015, 4.173, 23.828], [9.205, 3.51, 15.805], [1.323, 0.671, 23.884], [3.045, 5.992, 16.6], [6.907, 9.467, 16.431], [3.978, 2.628, 18.296], [10.394, 4.233, 20.266], [9.014, 0.67, 23.83], [10.222, 7.578, 20.209], [2.175, 0.641, 16.296], [1.141, 5.996, 19.795], [6.572, 0.671, 23.88], [2.357, 7.629, 19.497], [3.765, 0.674, 23.828], [1.326, 4.175, 23.886], [10.392, 7.674, 22.353], [9.461, 2.527, 19.754], [3.976, 4.756, 17.907], [10.391, 4.17, 22.36], [0.214, 5.935, 17.898], [8.982, 5.924, 21.869], [9.019, 7.675, 23.822], [3.734, 5.919, 21.869], [2.476, 9.426, 23.45], [3.732, 2.426, 21.874], [5.139, 4.167, 22.36], [2.413, 4.717, 19.13], [6.256, 5.917, 22.069], [0.315, 4.297, 16.648], [4.93, 4.337, 16.065], [4.504, 9.107, 17.946], [4.711, 0.65, 15.427], [2.433, 4.259, 12.941], [8.724, 1.002, 16.581], [7.08, 3.998, 16.059], [0.32, 7.629, 10.2], [8.025, 5.592, 18.916], [8.11, 0.273, 18.971], [6.101, 1.221, 17.567], [5.738, 7.14, 15.805], [2.071, 8.44, 16.941], [10.398, 3.947, 12.845], [8.395, 6.723, 16.121], [4.058, 2.784, 14.087], [10.064, 7.531, 14.437], [1.419, 1.007, 14.379]]}, "structure_after_r2SCAN": {"cell_angstrom": [10.5, 10.5, 29.0], "elements": "O O O O Si O Si O O O O O Si O O Si Si Si O Si Si O O O Si O Si O O Si O O O Si O O O O O Si Si O O Si O O O O O Si Si O O O O O O Si Si O Si O O O Si Si O O Si O O Si O Hf Hf O O O O O O O O O O O O Hf O O Hf Hf O O O Hf Hf O O Hf O Hf Hf O Hf Hf Hf Hf O O Hf O Hf O O O O O O O O O O Hf O O O O Hf Hf Hf Hf O O O O Hf O Hf O O Hf O O Ba O Ba Ag O O O O Ba Ba Ba O O Ba Ag", "tags": "010011110010000101000110111100010010000011101100100010111111000110101101212112222211122112221222111211121121112222121111211121222112122222212111111111111111111", "positions_angstrom": [[7.958, 3.794, 7.474], [6.138, 8.514, 9.865], [5.118, 6.359, 5.174], [9.864, 5.05, 5.923], [2.85, 9.816, 9.31], [1.054, 3.02, 9.867], [3.739, 3.355, 12.553], [6.276, 10.136, 11.894], [9.252, 0.925, 7.625], [0.346, 1.408, 5.492], [4.92, 4.085, 11.691], [6.62, 9.999, 7.488], [1.799, 3.466, 8.436], [5.679, 4.941, 7.263], [5.818, 0.955, 5.315], [1.255, 8.303, 11.327], [1.825, 1.175, 6.17], [5.964, 8.575, 11.482], [1.164, 7.209, 6.381], [4.845, 2.131, 5.866], [5.746, 4.946, 5.63], [6.396, 3.647, 9.535], [6.838, 2.252, 11.694], [1.703, 10.051, 6.176], [2.52, 2.25, 10.215], [4.522, 8.181, 12.015], [8.048, 6.357, 11.638], [7.412, 4.847, 11.656], [5.318, 7.782, 7.504], [0.31, 5.913, 6.955], [3.46, 8.271, 5.829], [3.267, 2.098, 11.606], [8.858, 8.914, 8.654], [5.643, 9.071, 8.437], [2.497, 9.096, 10.694], [2.117, 8.838, 8.254], [7.311, 4.863, 5.165], [4.976, 3.59, 5.114], [1.847, 2.175, 7.458], [2.095, 8.552, 6.656], [9.483, 7.508, 9.247], [0.245, 9.305, 12.159], [7.657, 0.57, 9.783], [9.296, 1.217, 5.996], [9.348, 6.308, 12.537], [3.268, 3.339, 9.174], [4.357, 10.012, 8.755], [9.771, 6.56, 7.98], [8.362, 6.733, 10.092], [6.4, 3.652, 7.947], [5.002, 7.804, 5.904], [8.697, 2.614, 5.42], [1.976, 7.404, 12.466], [8.28, 0.032, 5.446], [10.174, 0.25, 10.058], [8.698, 0.483, 12.224], [4.048, 6.354, 13.818], [8.974, 0.034, 8.962], [7.337, 0.751, 11.37], [3.349, 8.855, 14.329], [6.719, 10.214, 5.851], [3.318, 1.574, 5.592], [5.481, 2.404, 7.376], [0.635, 1.42, 12.386], [10.242, 0.304, 11.697], [8.514, 4.124, 5.978], [2.356, 0.803, 9.556], [6.064, 8.851, 5.226], [6.369, 3.723, 11.136], [7.028, 7.54, 12.159], [1.253, 4.799, 7.687], [3.473, 7.722, 13.205], [6.427, 2.624, 21.879], [9.589, 9.653, 19.516], [7.891, 2.622, 23.271], [1.07, 5.418, 14.914], [5.537, 4.488, 19.815], [1.174, 6.125, 21.882], [1.174, 9.629, 21.878], [1.176, 2.628, 21.888], [9.149, 9.638, 21.681], [3.938, 7.878, 23.638], [7.796, 8.389, 18.961], [0.329, 2.644, 17.891], [5.541, 6.406, 17.968], [6.744, 4.37, 23.701], [3.901, 9.639, 21.682], [2.296, 1.915, 17.807], [5.451, 0.639, 19.923], [3.936, 4.376, 23.648], [5.314, 7.873, 22.172], [7.896, 6.122, 23.27], [10.129, 9.099, 17.601], [1.499, 7.877, 23.69], [9.152, 2.626, 21.689], [5.308, 0.875, 22.171], [3.248, 4.796, 14.918], [7.816, 3.045, 18.958], [5.377, 8.005, 20.117], [10.558, 0.878, 22.173], [2.25, 3.514, 16.267], [9.077, 7.22, 17.784], [3.766, 9.323, 19.609], [6.749, 7.873, 23.697], [6.553, 6.327, 19.616], [6.568, 9.938, 18.172], [7.896, 9.626, 23.267], [5.902, 2.421, 19.116], [10.479, 0.902, 20.078], [2.553, 0.282, 18.891], [2.646, 6.125, 23.267], [6.423, 9.624, 21.882], [2.645, 2.626, 23.276], [9.184, 4.377, 23.645], [9.418, 3.676, 15.623], [1.492, 0.875, 23.7], [3.215, 6.128, 16.49], [7.05, 9.651, 16.304], [4.114, 2.792, 18.138], [10.548, 4.421, 20.081], [9.183, 0.874, 23.646], [10.408, 7.778, 20.011], [2.316, 0.774, 16.185], [1.289, 6.171, 19.623], [6.741, 0.875, 23.696], [2.555, 7.777, 19.333], [3.934, 0.878, 23.644], [1.495, 4.379, 23.702], [10.561, 7.878, 22.169], [9.597, 2.718, 19.596], [4.187, 4.942, 17.834], [10.56, 4.374, 22.176], [0.355, 6.164, 17.726], [9.151, 6.128, 21.685], [9.188, 7.879, 23.638], [3.903, 6.122, 21.685], [2.645, 9.629, 23.266], [3.901, 2.63, 21.69], [5.308, 4.371, 22.176], [2.472, 4.84, 18.863], [6.425, 6.121, 21.886], [0.481, 4.454, 16.568], [5.082, 4.48, 16.003], [4.646, 9.333, 17.766], [4.846, 0.798, 15.386], [2.482, 4.294, 12.877], [8.873, 1.143, 16.414], [7.275, 4.213, 16.014], [0.333, 7.634, 10.169], [8.195, 5.769, 18.754], [8.288, 0.455, 18.79], [6.272, 1.416, 17.423], [5.839, 7.333, 15.654], [2.202, 8.596, 16.818], [10.44, 3.987, 12.965], [8.48, 6.872, 15.985], [4.234, 2.923, 14.007], [10.231, 7.617, 14.4], [1.549, 1.066, 14.273]]}, "run_times": ["melt and quench of 2 cells with the learned potential PET-MAD, 64 runs (159 atoms): 2,078 to 5,082 s each on 4 vCPUs (AMD EPYC, Intel Xeon).", "r²SCAN relaxation, 126 runs (159 atoms): 127 to 819 s each on 16 vCPUs (AMD EPYC, Intel Xeon).", "HSE06 single point, 4 runs (159 atoms): 568 to 1,014 s each on 16 vCPUs (AMD EPYC, Intel Xeon)."]}